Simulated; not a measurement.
{"formula": "TiFeAs", "space_group": "P4/nmm", "property": "Bader charges", "method": {"name": "r²SCAN, with Bader's analysis of the density", "program": "our DFT code", "known_error": "In our tests on over 100 crystals, our DFT code's and VASP's mean charges of an element differed by 0.01 e in the median, and by about 0.3 e at most, in perchlorates, where our DFT code's match a calculation with all the electrons."}, "notes": ["A Bader charge is not an oxidation state: in a salt it's usually smaller, and in an alloy it also counts how the atoms share the space.", "Our own script averages the atoms' charges, and gives any maximum of the density on a bond between two like atoms of a non-metal or metalloid to those atoms.", "Electrons between the atoms, as in an electride, count as an atom's unless the density has a maximum there.", "The remaining notes are on the crystal's structure and ground state.", "r²SCAN puts the magnetic metals Cr, Fe and Co too low in energy beside many of their compounds, so one that has been made can seem unstable, most of all where that element is among its competing phases.", "In square sheets of Fe in tetrahedra, r²SCAN gives moments that are too large, and often a gap. Real crystals with such sheets are mostly metals, with smaller moments or, as in FeSe and LiFeAs, no magnetic order.", "r²SCAN can give a metal moments that are too large, or that the real one lacks, and can choose the wrong order."], "structure": {"origin_choice": 2, "cell": {"a": 3.603, "c": 6.619}, "sites": [["Ti", "2c", 0.25, 0.25, 0.348], ["Fe", "2a", 0.75, 0.25, 0], ["As", "2c", 0.25, 0.25, 0.7379]], "relaxed_in": "r²SCAN", "starting_structure": "a calculated one from the Alexandria database"}, "values": {"mean_charges_e": {"Ti": 1.31, "Fe": 0.18, "As": -1.5}, "mean_basin_volumes_Å3": {"Ti": 10.8, "Fe": 11.7, "As": 20.5}}, "ground_state": {"method": "r²SCAN", "program": "our DFT code", "energy_above_hull_meV_per_atom": 26, "magnetic_order": "antiferromagnetic"}, "run_times": {"this_property": ["Our DFT code, r²SCAN single point with Bader charges (12 atoms, 512 k-points, spin-polarised): 22 s on 16 vCPUs (AMD EPYC)."]}}